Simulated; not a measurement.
{"formula": "Ho", "space_group": "P6_3/mmc", "property": "the elastic constants, and the bulk, shear and Young's moduli", "method": {"name": "small strains, starting from the crystal as relaxed in r²SCAN+rVV10", "program": "our DFT code", "run_in": "r²SCAN+rVV10", "as_run": ["Our DFT code strained the relaxed crystal, in r²SCAN+rVV10."], "in_general": "The cell is strained slightly along each independent direction, its atoms are relaxed, and the elastic constants are read from the stresses, in the ground state's own method and magnetic order. The moduli are Hill's means for a dense polycrystal at 0 K. They say how a perfect crystal gives at first, and nothing of when it yields or breaks. Our DFT code, VASP or ABINIT gives the forces and stresses, and our own scripts fit the constants to them. Outside our DFT code they also relax the atoms, and they correct VASP's stress for its cutoff.", "caveats": ["Our PAW files hold the 4f electrons of Ho in the core, as those of a trivalent ion, so its 4f moments and levels are left out unless a method treats that shell by name."]}, "notes": ["Our DFT code strained the relaxed crystal, in r²SCAN+rVV10."], "values": {"bulk_modulus_in_GPa": 44, "shear_modulus_in_GPa": 31, "Young's_modulus_in_GPa": 76}, "structure": {"cell": {"a": 3.554, "c": 5.679}, "sites": [["Ho", "2c", "1/3", "2/3", 0.25]], "relaxed_in": "r²SCAN+rVV10", "starting_structure": "a measured one from the Crystallography Open Database"}, "notes_on_the_results": {"notes": ["Elastic constants in GPa (atoms relaxed under strains of about 2%, x along a and y in the plane of a and b): C₁₁ = 89.1, C₁₂ = 30.3, C₁₃ = 17.0, C₃₃ = 90.4, C₄₄ = 29.9.", "A polycrystal, by Hill's mean: bulk modulus 44.1 GPa, shear modulus 31.3 GPa, Young's modulus 75.9 GPa, Poisson's ratio 0.21."]}, "run_times": {"this_calculation": ["Our DFT code, r²SCAN+rVV10 relaxation in a fixed cell for the elastic constants, 5 runs (2 atoms, 7,935 k-points, spin-polarised): from 17 s (1 step) to 2.2 min (3 steps) on 16 vCPUs, summing to 5.3 min."]}}